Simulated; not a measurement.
{"formula": "Ni4GeSi3", "space_group": "Pm", "property": "surface energy and work function", "of": {"face": "(1 0 -1)", "terminations": ["half a plane of Si, with Ge at 0.74 Å beneath it as cut", "half a plane of Si, with Si at 0.63 Å and Ni at 0.75 Å beneath it as cut"]}, "method": {"name": "r²SCAN on a slab", "program": "dft", "known_error": "In our r²SCAN tests, work functions were 0.2 eV too low on average and up to 0.7 (37 faces of 16 crystals), and five elements' mean surface energies within 21% of measurement; compounds' are untested."}, "notes": ["The slab has no spin, so any moment that Ni would take up at the face is left out.", "The surface stress is rough: in our test on one face of a metal, it went from 0.8 to 1.9 N/m with the mesh and the thickness.", "The cut leaves half of one plane on each side, and a face that ends in a whole plane can have very different values.", "The cut breaks 19.5 Ni–Si (2.27 to 2.45 Å), 7.8 Ni–Ge (2.36 Å), 7.8 Ni–Ni (2.64 to 2.76 Å) and 3.9 Ge–Si (2.71 Å) bonds per nm², for the two new faces together.", "The slab's two sides differ, so its energy and stress are their means, and any pair of numbers is in the order of the terminations.", "The slab is bare and stoichiometric. A learned potential (PET-OMat) chose its cut and starting positions, from which r²SCAN relaxed it, with its middle held. A reconstruction may have been missed, and no other thickness was tried."], "caution": "Some of these results are doubtful; see the notes after them.", "structure": {"cell": {"a": 5.172, "b": 3.357, "c": 5.644, "beta": 90.07}, "sites": [["Ni", "1a", 0, 0, 0], ["Ni", "1a", 0.4943, 0, 0.8825], ["Ni", "1b", 0.0183, 0.5, 0.3692], ["Ni", "1b", 0.5029, 0.5, 0.4931], ["Ge", "1a", 0.8227, 0, 0.6017], ["Si", "1a", 0.3247, 0, 0.2672], ["Si", "1b", 0.1895, 0.5, 0.7735], ["Si", "1b", 0.6863, 0.5, 0.1059]], "relaxed_in": "r²SCAN", "starting_structure": "a calculated one from the Open Quantum Materials Database", "slab": {"atoms": 48, "thickness_A": 11.4, "surface_cell": {"a": 6.71, "b": 7.65, "gamma": 90.0}}}, "values": {"mean_surface_energy_J_per_m2": 1.85, "work_function_eV": [4.81, 4.86], "mean_tensile_surface_stress_averaged_over_directions_N_per_m": 1.7, "outer_atoms_move_out_from_slab_middle_A": [{"Si": -0.46}, {"Si": -0.1}]}, "ground_state": {"method": "r²SCAN", "program": "dft", "energy_above_hull_meV_per_atom": 23, "magnetic_order": "none"}, "notes_on_the_results": {"notes": ["Relaxing forms new Si–Si bonds of 2.40 Å.", "It moves Si atoms by up to 1.4 Å, so the values are of a face that has rearranged, and may no longer end as it was cut.", "Another cut of this face gives 1.81 J/m², as the mean of its two sides."]}, "run_times": {"this_property": ["The learned potential PET-OMat, first guess at the structure, which DFT may not use (8 atoms): 11 s on 4 vCPUs (AMD EPYC).", "The learned potential PET-OMat, screening and relaxations of candidate slabs, 4 runs (at most 112 atoms): from 65 s (1 face) to 5.0 min (14 faces) on 16 vCPUs, summing to 8.6 min.", "r²SCAN relaxation in a fixed cell, 5 runs (cell with vacuum): from 34 s (24 atoms, 55 k-points, 4 steps) to 2.6 min (48 atoms, 42 k-points, 5 steps) on 16 vCPUs (AMD EPYC), summing to 7.5 min.", "r²SCAN single point, 10 runs: from 22 s (8 atoms, 2,312 k-points) to 4.2 min (48 atoms, 99 k-points, cell with vacuum) on 16 vCPUs (AMD EPYC), summing to 14 min.", "Together these used 8.0 vCPU-hours.", "These runs were for 5 cuts of its faces together."]}}